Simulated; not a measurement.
{"fragment": "NiI2", "formula": "NiI2", "face": "NiAl(110)", "about": "Part of a network of reactions for the thermal atomic layer deposition of NiAl on itself. The slab was cut from the crystal at rev-vdW-DF2's lattice (a = 2.881 Å), and is 6.2 Å thick, with its lowest 50% of atoms held and Al and Ni outermost. In rev-vdW-DF2 it had the lowest surface energy of 8 endings of 5 low-index faces that aren't polar, each in its smallest cell, at chemical potentials midway between those of the film's equilibria with its two neighbouring solids. In rev-vdW-DF2's tests of this slab with Cl, CO and an adatom, a finer k-mesh than the energies' moved an energy of adsorption by up to 0.02 eV (1.2%), a wider cell (where the site was the same) by 0.01 eV (1.1%), and more held layers by 0.04 eV (2.9%), where the percentages are of those energies' mean size.", "method": "Plane-wave PAW DFT. rev-vdW-DF2 made the structures and vibrations, from starts that learned potentials proposed, and r²SCAN+rVV10, optB88-vdW and RPBE are single points on those structures. optB88-vdW is close kin to rev-vdW-DF2, so their agreement shows little, and RPBE has no dispersion, so it binds large fragments too weakly. A star marks what is adsorbed. Each fragment is alone in its cell on a clean face, where a film that grows is crowded and rough. Energies are electronic, with no zero-point energy unless they say so. The slab is Al32Ni32, with its lowest 32 atoms held, in a cell of 0.94 nm² by 22.5 Å, with a dipole correction. Its k-mesh is 2×2 shifted for structures and 3×3 for energies, which are extrapolated from a Gaussian smearing of 0.2 eV. Each energy had a search for lower electronic states. rev-vdW-DF2's also tested for a magnet, and the other methods have spin only where it found one. Free molecules and solids were relaxed in rev-vdW-DF2 too, in cells and meshes of their own, and each method has one cutoff for them and the slab. Atoms count as bonded within 1.22 times the sum of their covalent radii plus 0.1 Å, and hollows of different stacking aren't told apart. Wavenumbers are with the slab held still, so by the reduced mass the stretch of a bond to one of its atoms is too low, by up to about half where that atom is much the lighter.", "search": "The learned potential PET-MAD relaxed 112 starts, which were made by docking it at random sites. It then tried 64 changes to the lowest. Another learned potential relaxed 144 more starts. DFT relaxed 5 of the proposed structures.", "known_errors": ["Against 9 binding energies of H, O and small molecules on Ru, Rh and Ir, derived from measurements, the mean absolute error was 0.33 eV (29% of the mean size) in rev-vdW-DF2, 0.49 (43%) in r²SCAN+rVV10, 0.33 (29%) in optB88-vdW and 0.29 (25%) in RPBE. In rev-vdW-DF2, all of them were too strong. RPBE's error is mostly that of NH₃ and two alkanes, which it binds too weakly or not at all. In rev-vdW-DF2, 7 differences between them of over 0.2 eV (0.61 on average) were 25% off, and 100% had the right sign. So rev-vdW-DF2 missed our pass mark (0.2 eV and 25%, with differences under 50% off and 85% right in sign). Trends between faces are barely tested. No measured case had a halogen, a precursor or a large ligand, or was on Mo or a compound.", "In all 26 whole reactions that were checked against tabulated enthalpies (of metal halides, carbonyls and RuO₄), all four methods put the way from the gaseous precursor to the film too far uphill, by a mean 1.6 to 1.9 eV a molecule (47% to 57% of the mean size). Their spread doesn't show this error, and how it's shared among the steps is unknown.", "A random 75 early fragments were searched again, about three times as hard and from another seed. In rev-vdW-DF2 that found a state over 0.1 eV lower (3% of a mean formation energy) in 6 of them, by at most 0.8 eV. The larger ones among them had had about 50 to 65 starts on PET-MAD, where later ones have 112."], "first_starts_that_became_something_else_on_PET-MAD": {"NiI* + I*": 3}, "adsorption_energy_eV": {"reaction": "NiI2(g) → NiI2*", "unpaired_electrons_in_the_gas": 2, "rev-vdW-DF2": -3.59, "r²SCAN+rVV10": -3.41, "optB88-vdW": -3.52, "RPBE": -2.28, "range": "1.31 eV, 41% of their mean size (0.18 eV without RPBE)", "signs": "agree"}, "formation_energy_eV": {"reaction": "Ni(solid) + 2 HI(g) → NiI2* + H2(g)", "rev-vdW-DF2": -2.7, "r²SCAN+rVV10": -2.83, "optB88-vdW": -2.79, "RPBE": -1.88, "range": "0.95 eV, 37% of their mean size (0.13 eV without RPBE)", "signs": "agree"}, "desorption": {"about": "Whole, by detailed balance with an ideal gas, assuming that every collision sticks with no barrier, on 15 sites a nm². It may react sooner. The adsorbate's atoms vibrate harmonically on a rigid slab, with imaginary modes and those under 50 cm⁻¹ raised to that, which understates the entropy of what is loosely bound.", "°C": [200, 300, 400], "rev-vdW-DF2_zero_point_change_on_adsorbing_eV": 0.03, "free_energy_of_adsorption_at_10_Pa_eV": {"rev-vdW-DF2": [-2.22, -1.94, -1.67], "r²SCAN+rVV10": [-2.04, -1.77, -1.49], "optB88-vdW": [-2.16, -1.88, -1.61], "RPBE": [-0.91, -0.63, -0.36]}, "log10_rate_constant_per_s": {"rev-vdW-DF2": [-20.0, -13.5, -8.9], "r²SCAN+rVV10": [-18.1, -11.9, -7.6], "optB88-vdW": [-19.3, -12.9, -8.4], "RPBE": [-6.0, -1.9, 0.9], "range": [14.0, 11.6, 9.8], "range_without_RPBE": [1.9, 1.6, 1.3]}}, "in_rev-vdW-DF2": {"bonded": "Ni to 2 Al and 2 Ni; I to 1 Ni (×2)", "bonds_to_the_slab_Å": {"Ni1–Al(s)": [2.33, 2.33], "Ni1–Ni(s)": [2.61, 2.61], "I2–Ni(s)": [2.65], "I3–Ni(s)": [2.65]}, "own_bonds_Å": {"Ni1–I2": 2.48, "Ni1–I3": 2.48}, "bader_charge_e": -1.07, "bader_charges_e": {"Ni1": -0.53, "I2": -0.27, "I3": -0.27}, "work_function_eV": {"clean": 4.89, "with_it": 4.86}, "d_band_centre_of_the_bonded_atoms_when_clean_eV": -1.53, "largest_move_of_a_slab_atom_Å": 0.16, "wavenumbers_cm-1": "19 22 34 75 86 114 157 196 244", "poses_and_their_eV_above_it_on_the_structures_mesh": [["Ni to 2 Al and 2 Ni; I to 1 Ni (×2)", 0.0], ["Ni to 2 Al and 2 Ni; I to 1 Al and 2 Ni; I to 1 Ni", 0.05], ["Ni to 2 Al and 2 Ni; I to 1 Al and 1 Ni (×2)", 0.06], ["Ni to 2 Al and 2 Ni; I to 2 Al and 2 Ni (×2)", 0.06], ["Ni to 2 Al and 1 Ni; I to 1 Al and 1 Ni (×2)", 0.34]], "structure_Å": "Ni1 0.00 0.00 1.65; I2 -1.87 1.32 2.60; I3 1.87 -1.32 2.61; Al(s) 0.91 1.27 -0.08; Al(s) -0.90 -1.28 -0.08; Ni(s) -1.63 1.15 -0.03; Ni(s) 1.64 -1.16 -0.02"}, "run_times": ["a search for a fragment's poses with the learned potential PET-MAD (67 atoms): 342 s on 16 vCPUs (AMD EPYC).", "relaxations with a learned potential, and not DFT (67 atoms): 16 s on one shared H100.", "rev-vdW-DF2 relaxation of a slab, 6 runs (64 to 67 atoms): 23 to 94 s each on 16 vCPUs (AMD EPYC).", "rev-vdW-DF2 single point on a slab, with a search for lower electronic states, 4 runs (64 to 67 atoms): 11 to 210 s each on 16 vCPUs (AMD EPYC).", "r²SCAN+rVV10 single point on a slab, with a search for lower electronic states, 2 runs (64 to 67 atoms): 71 to 81 s each on 16 vCPUs (AMD EPYC).", "optB88-vdW single point on a slab, with a search for lower electronic states, 2 runs (64 to 67 atoms): 18 to 33 s each on 16 vCPUs (AMD EPYC).", "RPBE single point on a slab, with a search for lower electronic states, 2 runs (64 to 67 atoms): 17 to 20 s each on 16 vCPUs (AMD EPYC).", "rev-vdW-DF2 force constants of an adsorbate by finite differences in the DFT code (67 atoms): 169 s on 16 vCPUs (AMD EPYC)."]}